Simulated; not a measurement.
{"material": "amorphous SiO₂/largely crystalline HfO₂ with an oxide layer of 75% Mo and 25% Gd", "family": "dipole layers between amorphous silica and largely crystalline hafnia", "design": {"dopant": "Mo", "codopant": "Gd", "share": 25}, "added_cations_1e14_per_cm2": {"Gd": 1.81, "Mo": 5.44}, "method": "Learned potentials made this structure. NEP89 quenched the two films, and PET-MAD relaxed them, and then, with every mass set to 25 u, melted the middle of the stack at 5000 K, held it at 3200 K for 4.5 ps, cooled it to 1400 K in 9 ps and then to 100 K, and relaxed it. r²SCAN in VASP at 420 eV (PAW, Γ point, dipole correction) then relaxed it for up to 12 steps, towards 0.12 eV/Å. Atoms tagged 0 stayed where the potentials put them, and those tagged 2 moved as one body. A threshold shift is the vacuum step of a blank, which is the same stack with a layer of HfO₂, less this stack's. The learned potential is poor for open 4f shells, so it melted Y in place of Gd, and only the DFT relaxation tells the two apart. There Gd is trivalent, with its 4f electrons held in the core, so their levels are left out of the gap. Our DFT code has no PAW file of Eu, Gd or Yb with 4f in the core, so VASP calculated these cells. The undoped ones are our DFT code's.", "check_against_measurements": "This method missed its check: for six elements, differences between mean shifts were 0.32 V off, where 0.25 was allowed and predicting no change gives 0.44. That supports a large change's direction, and not its size. The other quantities are unchecked. Measured with Gd alone, in other stacks: about −0.35 V from a cap of unknown dose, though +0.11 V without the gate's silicon overlayer (Caraveo-Frescas et al., Applied Physics Letters, 2012). No measured shift was compared for Mo.", "limits": "There is no silicon channel, gate metal or fixed charge, and the layer was put at the interface by hand. The potentials have no explicit long-range electrostatics. PET-MAD's energies favour large dipoles more than r²SCAN's do, so it probably exaggerates differences between layers. The slab's free faces can set its gap. The melt's height is fixed by an assumed volume for each oxide, which the added thickness mostly repeats.", "note": "This is one small glass. Its step scatters from glass to glass by 0.6 to 1.2 V, depending on the layer, so only the mean of many is a prediction. A state's shares are of its weight inside VASP's PAW spheres, and another division would give other shares.", "zero_of_the_shifts": "The blank only adds HfO₂ to HfO₂, which should shift nothing, yet its vacuum step lies 0.26 ± 0.05 V from that of the stack with no layer, for an unknown cause. So the zero of these shifts is unsure by about that much, and those from the blank were mostly more negative than the measured ones.", "threshold_shift_of_all_cells_V": {"mean": -0.372, "standard_error": 0.076, "cells": 127, "mean_from_the_stack_with_no_layer": -0.111}, "r2SCAN": {"vacuum_step_hafnia_less_silica_eV": -1.942, "slab_gap_eV": 2.507, "highest_filled_state_shares": {"O": 0.96, "Si": 0.0, "Hf": 0.0, "Mo": 0.0, "Gd": 0.03}, "lowest_empty_state_shares": {"O": 0.25, "Si": 0.0, "Hf": 0.03, "Mo": 0.72, "Gd": 0.01}, "threshold_shift_V": 0.353, "largest_force_left_eV_per_angstrom": 0.356, "dopants": {"Gd": {"effective_coordination_number": 4.63, "oxygen_bond_angstrom": 2.217, "share_of_its_oxygens_on_Si": 0.55, "share_of_its_oxygens_on_Hf": 0.18}, "Mo": {"effective_coordination_number": 4.22, "oxygen_bond_angstrom": 1.804, "share_of_its_oxygens_on_Si": 0.2, "share_of_its_oxygens_on_Hf": 0.48}}, "Si_O_Si_bridges": 43, "oxygens_on_one_Si": 10, "O_O_bonds": 0}, "structure_from_the_learned_potentials": {"cell_angstrom": [10.5, 10.5, 31.0], "elements": "O Si O O Si O O O O O O O Si Si O O Si Si O O Si O O O O O O Si Si O Si Si O Si Si Si O Si O O O Si Si O O O O O Si Si O O Si Si O O O O O O Si O O O O Si O O O O Si O O O O Hf O O Hf O O O O O O O Hf O O O O O O Hf O O O O Hf O O O Hf Hf O O Hf Hf O O O O O O O O Hf O Hf O Hf Hf O Hf O Hf O Hf O Hf Hf O Hf O O Hf O Hf Hf O O Hf O Hf O O Mo O O Gd O O O O Mo O O O O O O O O O Mo O Gd O O O Mo Mo Mo", "tags": "11101010001001110000010010011111101100010101111100010010000101001011001012222211221111222121212211221211112221111112122212222121211121212221121111111111111111111111111111111", "positions_angstrom": [[2.647, 5.253, 10.41], [2.494, 6.587, 11.213], [0.863, 4.03, 12.505], [10.174, 3.996, 5.488], [5.572, 2.444, 11.471], [6.128, 1.006, 5.966], [5.578, 1.243, 10.389], [4.032, 7.667, 8.589], [0.287, 7.834, 7.804], [8.171, 8.088, 8.153], [4.893, 2.069, 12.853], [9.475, 1.37, 5.879], [5.433, 10.312, 6.86], [3.261, 3.9, 9.816], [9.694, 8.802, 10.137], [8.382, 0.117, 11.818], [9.619, 8.668, 8.554], [2.504, 10.096, 7.122], [2.319, 4.42, 5.866], [2.261, 8.677, 6.32], [0.765, 8.012, 6.259], [6.944, 7.014, 10.241], [1.303, 0.606, 6.749], [10.314, 9.224, 5.648], [8.455, 7.997, 12.222], [5.412, 8.695, 6.542], [7.575, 3.194, 5.79], [9.131, 6.811, 15.431], [4.371, 8.501, 12.229], [4.651, 3.559, 10.616], [7.018, 7.369, 11.823], [8.452, 1.618, 11.201], [10.276, 4.307, 10.081], [4.936, 7.294, 7.285], [6.418, 5.826, 14.26], [0.59, 3.303, 11.048], [6.409, 2.52, 8.092], [6.594, 1.3, 9.153], [6.242, 6.45, 7.732], [2.002, 2.882, 10.268], [8.523, 5.543, 8.712], [9.304, 9.273, 11.646], [10.264, 0.127, 6.533], [8.123, 1.376, 9.624], [5.822, 4.423, 14.704], [3.917, 6.961, 11.894], [6.642, 6.032, 12.656], [5.969, 8.538, 12.268], [9.132, 2.937, 6.196], [0.816, 5.0, 6.12], [6.099, 10.469, 8.343], [2.006, 7.758, 10.229], [6.217, 2.586, 6.467], [9.75, 4.507, 8.586], [8.574, 8.268, 16.04], [9.269, 3.171, 7.8], [0.504, 5.069, 7.718], [4.152, 6.164, 6.408], [0.719, 6.55, 5.556], [3.924, 9.322, 10.885], [3.755, 4.588, 6.639], [4.473, 7.121, 17.504], [2.544, 9.824, 8.714], [3.454, 4.271, 8.203], [0.162, 9.532, 12.414], [7.463, 6.754, 8.725], [7.238, 2.638, 11.712], [9.993, 2.137, 11.365], [3.888, 0.28, 6.719], [4.923, 3.544, 6.14], [3.19, 8.664, 9.589], [9.679, 10.195, 7.996], [1.364, 7.559, 21.717], [2.707, 2.383, 23.492], [10.482, 2.374, 23.687], [4.112, 7.624, 23.982], [2.74, 0.626, 25.443], [7.991, 0.626, 25.444], [3.92, 7.846, 15.547], [10.02, 8.018, 18.217], [10.475, 5.871, 23.691], [7.985, 4.125, 25.458], [9.43, 5.813, 20.036], [2.582, 6.59, 14.678], [1.094, 10.103, 15.35], [2.056, 7.637, 16.926], [9.358, 4.121, 23.982], [2.735, 4.123, 25.453], [0.301, 0.62, 25.502], [0.792, 4.462, 15.279], [2.699, 5.869, 23.495], [1.496, 6.481, 19.471], [7.949, 5.869, 23.497], [7.794, 5.854, 21.284], [7.958, 2.385, 23.497], [10.482, 9.369, 23.683], [0.259, 3.597, 18.126], [1.446, 4.323, 21.276], [1.449, 2.374, 25.075], [7.988, 7.622, 25.448], [9.073, 7.616, 21.857], [5.547, 7.629, 25.512], [2.62, 6.005, 21.404], [10.271, 0.594, 19.655], [6.581, 0.605, 21.324], [9.112, 4.038, 21.831], [4.111, 4.125, 23.982], [6.7, 2.377, 25.079], [5.228, 9.374, 23.69], [6.625, 4.029, 21.508], [9.17, 0.624, 21.801], [2.731, 1.857, 15.91], [3.927, 8.846, 19.713], [3.937, 4.247, 21.843], [3.78, 2.796, 19.732], [0.297, 7.622, 25.507], [5.136, 4.202, 20.112], [5.551, 0.625, 25.505], [9.363, 7.62, 23.979], [5.544, 4.125, 25.511], [7.684, 9.509, 21.488], [4.117, 0.627, 23.978], [2.736, 7.622, 25.45], [6.695, 5.874, 25.082], [5.232, 2.378, 23.689], [7.702, 2.25, 21.356], [5.225, 5.877, 23.696], [10.419, 7.735, 20.325], [2.706, 9.373, 23.494], [10.329, 3.906, 20.214], [5.416, 7.564, 19.441], [3.636, 9.748, 16.447], [1.448, 9.37, 25.074], [9.559, 2.639, 15.696], [7.958, 9.372, 23.495], [2.71, 2.477, 21.301], [0.294, 4.121, 25.508], [9.368, 0.622, 23.977], [6.698, 9.374, 25.076], [3.444, 0.614, 21.776], [7.909, 5.973, 14.866], [1.444, 5.869, 25.079], [6.629, 7.833, 21.08], [2.794, 9.241, 21.309], [2.577, 4.962, 17.291], [1.422, 6.516, 12.427], [1.648, 5.133, 13.857], [8.095, 3.912, 17.384], [8.94, 9.376, 19.888], [1.235, 8.475, 13.755], [3.916, 7.564, 21.92], [1.239, 0.529, 18.035], [3.084, 4.207, 13.832], [0.955, 1.996, 20.471], [8.596, 8.951, 17.758], [0.998, 9.605, 20.348], [9.002, 0.159, 17.746], [6.478, 2.564, 19.359], [5.26, 4.254, 17.762], [5.534, 7.072, 14.854], [6.518, 5.763, 19.687], [9.626, 5.867, 16.679], [10.358, 7.0, 14.459], [6.034, 1.915, 16.428], [2.173, 0.314, 16.521], [6.922, 8.545, 18.317], [4.584, 2.751, 14.763], [9.034, 2.307, 19.8], [3.619, 8.898, 13.643], [3.943, 5.949, 19.738], [6.525, 3.086, 17.638], [2.715, 6.456, 18.047], [9.924, 4.004, 16.626]]}, "structure_after_r2SCAN": {"cell_angstrom": [10.5, 10.5, 31.0], "elements": "O Si O O Si O O O O O O O Si Si O O Si Si O O Si O O O O O O Si Si O Si Si O Si Si Si O Si O O O Si Si O O O O O Si Si O O Si Si O O O O O O Si O O O O Si O O O O Si O O O O Hf O O Hf O O O O O O O Hf O O O O O O Hf O O O O Hf O O O Hf Hf O O Hf Hf O O O O O O O O Hf O Hf O Hf Hf O Hf O Hf O Hf O Hf Hf O Hf O O Hf O Hf Hf O O Hf O Hf O O Mo O O Gd O O O O Mo O O O O O O O O O Mo O Gd O O O Mo Mo Mo", "tags": "11101010001001110000010010011111101100010101111100010010000101001011001012222211221111222121212211221211112221111112122212222121211121212221121111111111111111111111111111111", "positions_angstrom": [[2.65, 5.198, 10.387], [2.583, 6.537, 11.177], [0.914, 3.963, 12.494], [10.174, 3.996, 5.488], [5.584, 2.407, 11.494], [6.128, 1.006, 5.966], [5.578, 1.227, 10.39], [4.032, 7.667, 8.589], [0.287, 7.834, 7.804], [8.171, 8.088, 8.153], [4.93, 1.985, 12.876], [9.475, 1.37, 5.879], [5.433, 10.312, 6.86], [3.281, 3.855, 9.8], [9.747, 8.786, 10.142], [8.484, 0.066, 11.834], [9.619, 8.668, 8.554], [2.504, 10.096, 7.122], [2.319, 4.42, 5.866], [2.261, 8.677, 6.32], [0.765, 8.012, 6.259], [6.95, 7.02, 10.234], [1.303, 0.606, 6.749], [10.314, 9.224, 5.648], [8.524, 7.929, 12.222], [5.412, 8.695, 6.542], [7.575, 3.194, 5.79], [9.467, 6.224, 15.467], [4.438, 8.43, 12.216], [4.655, 3.522, 10.64], [7.08, 7.325, 11.815], [8.48, 1.568, 11.211], [10.288, 4.282, 10.079], [4.936, 7.294, 7.285], [6.646, 5.689, 14.21], [0.612, 3.264, 11.022], [6.409, 2.52, 8.092], [6.594, 1.3, 9.153], [6.242, 6.45, 7.732], [2.019, 2.836, 10.244], [8.523, 5.543, 8.712], [9.384, 9.208, 11.667], [10.264, 0.127, 6.533], [8.12, 1.341, 9.642], [5.988, 4.317, 14.656], [4.043, 6.9, 11.778], [6.753, 5.952, 12.608], [6.035, 8.488, 12.281], [9.132, 2.937, 6.196], [0.816, 5.0, 6.12], [6.099, 10.469, 8.343], [2.04, 7.731, 10.247], [6.217, 2.586, 6.467], [9.75, 4.507, 8.586], [9.182, 7.749, 16.091], [9.269, 3.171, 7.8], [0.504, 5.069, 7.718], [4.152, 6.164, 6.408], [0.719, 6.55, 5.556], [3.942, 9.299, 10.915], [3.755, 4.588, 6.639], [5.014, 6.665, 17.518], [2.544, 9.824, 8.714], [3.454, 4.271, 8.203], [0.224, 9.362, 12.508], [7.463, 6.754, 8.725], [7.258, 2.565, 11.745], [10.014, 2.109, 11.362], [3.888, 0.28, 6.719], [4.923, 3.544, 6.14], [3.201, 8.665, 9.595], [9.679, 10.195, 7.996], [1.995, 6.892, 21.766], [3.33, 1.723, 23.534], [11.105, 1.714, 23.729], [4.735, 6.964, 24.025], [3.363, -0.034, 25.486], [8.614, -0.034, 25.486], [4.18, 7.566, 15.552], [10.604, 7.29, 18.297], [11.098, 5.211, 23.734], [8.608, 3.465, 25.5], [10.055, 5.162, 20.124], [2.843, 6.355, 14.675], [1.406, 9.699, 15.561], [2.56, 7.142, 17.047], [9.982, 3.461, 24.025], [3.359, 3.463, 25.495], [0.924, -0.04, 25.544], [1.173, 4.054, 15.326], [3.322, 5.209, 23.537], [2.148, 5.839, 19.52], [8.572, 5.209, 23.539], [8.432, 5.199, 21.338], [8.581, 1.725, 23.539], [11.105, 8.709, 23.726], [0.835, 3.204, 18.213], [2.095, 3.688, 21.326], [2.072, 1.714, 25.117], [8.611, 6.962, 25.49], [9.688, 6.958, 21.914], [6.17, 6.969, 25.554], [3.27, 5.359, 21.432], [10.844, -0.045, 19.831], [7.239, -0.04, 21.366], [9.738, 3.393, 21.9], [4.735, 3.465, 24.024], [7.323, 1.717, 25.122], [5.851, 8.714, 23.733], [7.257, 3.346, 21.508], [9.814, -0.03, 21.844], [3.037, 1.516, 16.019], [4.51, 8.154, 19.778], [4.588, 3.596, 21.879], [4.382, 2.16, 19.768], [0.92, 6.962, 25.549], [5.761, 3.549, 20.121], [6.174, -0.035, 25.547], [9.986, 6.96, 24.022], [6.168, 3.465, 25.553], [8.301, 8.839, 21.543], [4.74, -0.033, 24.021], [3.359, 6.962, 25.492], [7.318, 5.214, 25.125], [5.856, 1.718, 23.732], [8.326, 1.609, 21.412], [5.848, 5.217, 23.738], [11.057, 7.073, 20.384], [3.329, 8.712, 23.536], [10.971, 3.261, 20.291], [6.032, 6.912, 19.481], [4.032, 9.397, 16.511], [2.071, 8.71, 25.117], [10.463, 1.873, 15.866], [8.581, 8.712, 23.537], [3.338, 1.838, 21.354], [0.917, 3.461, 25.551], [9.992, -0.039, 24.019], [7.321, 8.714, 25.119], [4.055, -0.037, 21.82], [8.172, 5.717, 14.723], [2.067, 5.209, 25.121], [7.225, 7.221, 21.12], [3.405, 8.589, 21.363], [3.252, 4.471, 17.19], [1.594, 6.421, 12.448], [1.803, 4.973, 13.834], [8.62, 3.014, 17.165], [9.575, 8.69, 19.978], [1.324, 8.254, 13.831], [4.541, 6.904, 21.977], [1.777, 0.074, 18.231], [3.234, 4.04, 13.716], [1.552, 1.373, 20.6], [9.226, 8.309, 17.859], [1.616, 8.95, 20.416], [9.636, -0.481, 17.899], [7.047, 1.879, 19.31], [5.898, 3.746, 17.837], [5.845, 6.962, 14.857], [7.147, 5.14, 19.775], [9.8, 5.176, 16.656], [10.726, 6.386, 14.492], [6.25, 1.447, 16.318], [2.563, -0.05, 16.639], [7.553, 7.884, 18.401], [4.734, 2.655, 14.838], [9.648, 1.692, 19.866], [3.709, 8.689, 13.678], [4.587, 5.296, 19.751], [6.991, 2.414, 17.587], [3.342, 5.924, 18.062], [10.511, 3.372, 16.649]]}, "run_times": ["melt and quench of 2 cells with the learned potential PET-MAD, 64 runs (173 atoms): 2,677 to 6,083 s each on 4 vCPUs (AMD EPYC, Intel Xeon).", "r²SCAN relaxation in VASP, 128 runs (173 atoms): 1,698 to 10,120 s each on 16 vCPUs (AMD EPYC, Intel Xeon).", "HSE06 single point in VASP, 4 runs (173 atoms): 1,449 to 2,208 s each on 16 vCPUs (AMD EPYC, Intel Xeon)."]}